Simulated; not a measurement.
{"material": "amorphous Hf₀.₇Si₀.₃O₁.₄₅N₀.₃₆ on 4H-SiC", "family": "amorphous insulators on GaN and silicon carbide", "design": {"channel": "4H-SiC", "host": "Hf", "guest": "Si", "share": 0.3, "nitrogen": 0.2}, "what": "one cell of amorphous Hf₀.₇Si₀.₃O₁.₄₅N₀.₃₆", "formula": "Hf26N14O53Si11", "method": "Quenched from the melt with the learned potential PET-MAD, which also gave the vibrations, and relaxed with its cell in r²SCAN (our DFT code). The gap with vibrations is from one snapshot, so its difference from the gap at rest is noisy. A gap is at Γ. It passes over one filled level for every 20 anions, and up to as many empty ones that are spread over fewer than ten atoms. The optical permittivity is from r²SCAN in VASP.", "check_against_measurements": {"summary": "Barriers for holes were compared with 18 photoemission values from three groups, mostly of simple oxides on GaN. A change of insulator within one group's values was 0.63 eV off, against 1.03 eV for predicting no change, but among the metal oxides alone it was hardly better than predicting no change. Barriers for electrons failed the same check (1.6 eV off, no better than no change), and oxynitrides, the interface's own dipole and the other properties are unchecked.", "properties": {"barrier for holes": {"bar": "missed, with an error in a change of 0.63 eV, where 0.5 was allowed and predicting no change gives 1.03", "least_change_taken_as_resolved": "0.65 eV"}}, "failed": {"barrier for electrons": "an error in a change of 1.63 eV, against a bar of 0.50 and 1.60 for predicting no change"}}, "known_limit": "Against 12 measured cases on GaN and SiC, ten of this method's conduction edges were within about 0.8 eV, as often high as low. MgO's was about 3 eV too low, and that of an oxide of Al and Ti 1.5 eV too high. So a change in the barrier for electrons between insulators was no better than predicting none.", "caveats": ["By our own rule, a cell is partly crystallised if its cations' strongest Bragg peak is over half a perfect crystal's. Glassy ones have 0.15 to 0.4 of it, and some lie between.", "The hybrid's gaps of these glasses can miss those of real films by about 2 eV either way. Silica's is 9.9 eV against a measured 8.9 (Afanas'ev and Stesmans, 2000), and MgO's barriers on GaN are 2.3 eV for holes and 0.1 for electrons, against a measured 1.2 and 2.8 (Supardan and colleagues, 2019)."], "quench_ps": 13.8, "partly_crystallised": false, "density_g_cm3": 7.401, "optical_permittivity_zz": 4.176, "gap_ev": {"r2scan": 3.504, "hse06": 4.398, "dielectric_dependent_pbe0": 5.063, "dielectric_dependent_pbe0_with_vibrations": 5.288}, "cations": {"Hf": {"anions_around": 6.231, "median_bond_angstrom": 2.13}, "Si": {"anions_around": 4.091, "median_bond_angstrom": 1.669}}, "largest_force_left_ev_angstrom": 0.061, "structure_from_learned_potential": {"lattice_angstrom": [[11.12, 0.0, 0.0], [0.0, 11.12, 0.0], [0.0, 0.0, 11.12]], "sites_fractional": [["Hf", 0.5435, 0.0205, 0.2241], ["O", 0.2433, 0.4584, 0.8183], ["O", 0.666, 0.8696, 0.1862], ["Hf", 0.9834, 0.9423, 0.8348], ["O", 0.3992, 0.6172, 0.7771], ["N", 0.994, 0.2394, 0.1419], ["O", 0.0528, 0.8202, 0.9714], ["Si", 0.3156, 0.4305, 0.4613], ["O", 0.321, 0.2127, 0.3481], ["O", 0.8532, 0.9188, 0.6775], ["O", 0.1564, 0.6393, 0.0362], ["O", 0.6964, 0.0094, 0.3571], ["O", 0.8989, 0.0367, 0.9729], ["N", 0.3695, 0.8652, 0.6702], ["Si", 0.7029, 0.465, 0.5141], ["Hf", 0.0227, 0.7371, 0.1447], ["Si", 0.179, 0.7471, 0.9362], ["O", 0.0405, 0.5033, 0.6701], ["Hf", 0.6838, 0.3586, 0.8207], ["Hf", 0.4187, 0.1668, 0.4849], ["O", 0.5841, 0.1152, 0.5595], ["Hf", 0.4626, 0.8729, 0.5137], ["Hf", 0.5432, 0.1218, 0.9349], ["O", 0.8685, 0.3476, 0.7065], ["N", 0.3962, 0.0303, 0.865], ["O", 0.8219, 0.833, 0.8947], ["O", 0.6593, 0.0665, 0.065], ["Hf", 0.979, 0.5777, 0.3935], ["O", 0.5502, 0.7719, 0.9898], ["O", 0.8971, 0.908, 0.1687], ["O", 0.0131, 0.3621, 0.3699], ["O", 0.6192, 0.9647, 0.8345], ["Hf", 0.2597, 0.0013, 0.7265], ["Hf", 0.7016, 0.1856, 0.4195], ["O", 0.6566, 0.6333, 0.2662], ["Si", 0.4258, 0.7707, 0.0736], ["N", 0.3146, 0.5495, 0.5565], ["N", 0.3953, 0.6554, 0.1632], ["Si", 0.9152, 0.2145, 0.658], ["Hf", 0.9764, 0.8608, 0.5433], ["O", 0.0971, 0.141, 0.3722], ["Hf", 0.7178, 0.7033, 0.6142], ["Hf", 0.0498, 0.0319, 0.2361], ["Hf", 0.7559, 0.5532, 0.1514], ["Si", 0.8977, 0.4928, 0.6693], ["O", 0.1534, 0.0016, 0.8777], ["Hf", 0.3996, 0.2803, 0.2109], ["N", 0.1754, 0.0959, 0.1199], ["O", 0.5663, 0.3064, 0.9654], ["Si", 0.5447, 0.4359, 0.034], ["Hf", 0.9373, 0.214, 0.9567], ["Hf", 0.6965, 0.0255, 0.6786], ["Hf", 0.1968, 0.5788, 0.6936], ["O", 0.0488, 0.6983, 0.504], ["O", 0.615, 0.7264, 0.7658], ["O", 0.4846, 0.4114, 0.7871], ["O", 0.1586, 0.7199, 0.7955], ["N", 0.349, 0.4692, 0.3196], ["N", 0.6596, 0.5217, 0.9874], ["O", 0.6641, 0.1831, 0.7931], ["O", 0.5392, 0.4155, 0.1766], ["O", 0.4394, 0.9999, 0.3918], ["N", 0.6079, 0.5903, 0.5204], ["O", 0.8654, 0.4393, 0.2301], ["N", 0.2424, 0.3481, 0.1284], ["O", 0.0867, 0.9343, 0.6674], ["O", 0.8178, 0.3366, 0.9369], ["Si", 0.9259, 0.3089, 0.2572], ["N", 0.319, 0.8075, 0.9615], ["O", 0.1008, 0.5897, 0.2528], ["Si", 0.3789, 0.491, 0.8526], ["O", 0.6529, 0.4039, 0.6408], ["O", 0.1188, 0.8646, 0.2171], ["O", 0.3007, 0.1221, 0.6057], ["O", 0.939, 0.1331, 0.7763], ["O", 0.4093, 0.4865, 0.9938], ["O", 0.6852, 0.3677, 0.4117], ["O", 0.4341, 0.3564, 0.523], ["O", 0.9496, 0.9457, 0.3921], ["O", 0.896, 0.69, 0.281], ["O", 0.8169, 0.7788, 0.4843], ["O", 0.4401, 0.7414, 0.4084], ["Hf", 0.4796, 0.5097, 0.6301], ["Hf", 0.7661, 0.9246, 0.04], ["O", 0.031, 0.2315, 0.577], ["N", 0.8463, 0.5195, 0.5252], ["O", 0.1067, 0.2571, 0.9416], ["N", 0.4344, 0.1309, 0.0979], ["Hf", 0.7341, 0.6696, 0.8954], ["O", 0.85, 0.6682, 0.054], ["Hf", 0.4853, 0.6039, 0.3113], ["Hf", 0.3022, 0.0039, 0.0273], ["Si", 0.1433, 0.2429, 0.0851], ["Hf", 0.7943, 0.8614, 0.32], ["N", 0.812, 0.5868, 0.7542], ["O", 0.1993, 0.3489, 0.4909], ["O", 0.6273, 0.874, 0.587], ["O", 0.4192, 0.9018, 0.1454], ["Hf", 0.4718, 0.8419, 0.8251], ["O", 0.5516, 0.1898, 0.314], ["O", 0.8436, 0.2046, 0.3135], ["Si", 0.0929, 0.2616, 0.4492], ["Hf", 0.2517, 0.5286, 0.1653], ["O", 0.8091, 0.1512, 0.5797]]}, "structure_after_r2scan": {"lattice_angstrom": [[11.009, -0.142, -0.087], [-0.142, 10.947, -0.187], [-0.087, -0.187, 11.164]], "sites_fractional": [["Hf", 0.5421, 0.0128, 0.2203], ["O", 0.2079, 0.584, 0.8363], ["O", 0.66, 0.8693, 0.1671], ["Hf", 0.9966, 0.9203, 0.8428], ["O", 0.4273, 0.6267, 0.7831], ["N", 0.0035, 0.2472, 0.1424], ["O", 0.0613, 0.8136, 0.9956], ["Si", 0.3188, 0.4399, 0.4553], ["O", 0.3275, 0.2153, 0.3421], ["O", 0.8504, 0.9124, 0.6933], ["O", 0.1477, 0.6261, 0.0517], ["O", 0.6841, 0.9825, 0.3588], ["O", 0.9122, 0.0366, 0.9773], ["N", 0.3261, 0.827, 0.6661], ["Si", 0.6939, 0.457, 0.5252], ["Hf", 0.0248, 0.7303, 0.1586], ["Si", 0.1663, 0.7191, 0.9308], ["O", 0.053, 0.5259, 0.6143], ["Hf", 0.7083, 0.3616, 0.8278], ["Hf", 0.4339, 0.1682, 0.4687], ["O", 0.5932, 0.1007, 0.5592], ["Hf", 0.4423, 0.8989, 0.5278], ["Hf", 0.5455, 0.1197, 0.9373], ["O", 0.8818, 0.3532, 0.694], ["N", 0.4085, 0.0091, 0.8552], ["O", 0.8399, 0.8246, 0.9084], ["O", 0.6664, 0.0851, 0.074], ["Hf", 0.9994, 0.578, 0.418], ["O", 0.5392, 0.7655, 0.9828], ["O", 0.8926, 0.891, 0.1661], ["O", 0.9832, 0.3591, 0.3757], ["O", 0.6431, 0.9606, 0.8641], ["Hf", 0.2604, 0.9904, 0.7264], ["Hf", 0.7183, 0.1555, 0.4214], ["O", 0.6719, 0.6474, 0.2663], ["Si", 0.4166, 0.764, 0.0671], ["N", 0.3118, 0.5629, 0.5541], ["N", 0.4027, 0.6579, 0.1704], ["Si", 0.9316, 0.2144, 0.6575], ["Hf", 0.962, 0.8835, 0.5425], ["O", 0.0941, 0.1435, 0.3698], ["Hf", 0.7228, 0.6913, 0.6158], ["Hf", 0.0417, 0.0261, 0.2355], ["Hf", 0.7323, 0.5292, 0.1433], ["Si", 0.9153, 0.4987, 0.6561], ["O", 0.1612, 0.0019, 0.8814], ["Hf", 0.4133, 0.2831, 0.2096], ["N", 0.1773, 0.0886, 0.1247], ["O", 0.5437, 0.3112, 0.9211], ["Si", 0.5278, 0.4385, 0.0008], ["Hf", 0.9554, 0.2149, 0.9545], ["Hf", 0.6993, 0.0227, 0.6949], ["Hf", 0.1962, 0.6731, 0.6502], ["O", 0.0674, 0.7307, 0.5193], ["O", 0.6402, 0.7122, 0.7744], ["O", 0.369, 0.4061, 0.7641], ["O", 0.1006, 0.7601, 0.7954], ["N", 0.3773, 0.4729, 0.3218], ["N", 0.6547, 0.5132, 0.9583], ["O", 0.6818, 0.1794, 0.7991], ["O", 0.5518, 0.4168, 0.1431], ["O", 0.4384, 0.9981, 0.3768], ["N", 0.5974, 0.5786, 0.516], ["O", 0.8276, 0.4082, 0.2183], ["N", 0.2572, 0.3489, 0.1364], ["O", 0.0823, 0.9576, 0.6619], ["O", 0.8435, 0.3481, 0.9389], ["Si", 0.9138, 0.2971, 0.2509], ["N", 0.3083, 0.7903, 0.9557], ["O", 0.1137, 0.5825, 0.278], ["Si", 0.3399, 0.5221, 0.8473], ["O", 0.6436, 0.4157, 0.6633], ["O", 0.1178, 0.8638, 0.2387], ["O", 0.3406, 0.0656, 0.5852], ["O", 0.9549, 0.1445, 0.7783], ["O", 0.3928, 0.4975, 0.9814], ["O", 0.6943, 0.3364, 0.4448], ["O", 0.4207, 0.354, 0.527], ["O", 0.9336, 0.9497, 0.3875], ["O", 0.9131, 0.6887, 0.3109], ["O", 0.7944, 0.795, 0.4927], ["O", 0.4491, 0.7603, 0.4214], ["Hf", 0.4653, 0.505, 0.6425], ["Hf", 0.7623, 0.9372, 0.0308], ["O", 0.0483, 0.2389, 0.578], ["N", 0.8342, 0.5309, 0.5275], ["O", 0.1276, 0.2553, 0.9499], ["N", 0.4362, 0.1315, 0.0904], ["Hf", 0.7646, 0.6591, 0.8961], ["O", 0.852, 0.6394, 0.0693], ["Hf", 0.497, 0.6229, 0.3257], ["Hf", 0.2963, 0.996, 0.0206], ["Si", 0.1542, 0.2391, 0.0955], ["Hf", 0.782, 0.8342, 0.3059], ["N", 0.8445, 0.588, 0.7561], ["O", 0.1889, 0.3717, 0.4544], ["O", 0.5844, 0.8746, 0.6397], ["O", 0.412, 0.8998, 0.1377], ["Hf", 0.4835, 0.8212, 0.8189], ["O", 0.5623, 0.1862, 0.3177], ["O", 0.8447, 0.175, 0.296], ["Si", 0.0845, 0.2691, 0.4418], ["Hf", 0.2576, 0.5314, 0.1756], ["O", 0.8269, 0.1349, 0.5811]]}, "run_times": ["r²SCAN and HSE06 on the channel's crystal in our DFT code (8 atoms): 8 s on 16 vCPUs (Intel Xeon).", "melt, quench and vibrations of the glass with PET-MAD, 6 runs (104 atoms): 2,120 to 2,513 s each on 4 vCPUs (AMD EPYC).", "r²SCAN relaxation of the glass in our DFT code, 6 runs (104 atoms): 270 to 1,382 s each on 16 vCPUs (Intel Xeon).", "levels of the glass in our DFT code, once with HSE06 and twice with dielectric-dependent PBE0, 6 runs (104 atoms): 652 to 1,276 s each on 16 vCPUs (Intel Xeon).", "melt and quench of the insulator on the channel with PET-MAD, 10 runs (283 atoms): 1,268 to 1,896 s each on 16 vCPUs (AMD EPYC).", "r²SCAN relaxation of the stack in our DFT code, 10 runs (379 atoms): 259 to 612 s each on 16 vCPUs (Intel Xeon)."]}